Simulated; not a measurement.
{"formula": "Ba3MgSi2O8", "space_group": "P-3", "property": "band gap under pressure", "method": {"name": "r²SCAN, from cells of slightly less and more volume with the shape and atoms relaxed, at 0 K", "program": "dft", "known_error": "In our tests of r²SCAN on nine mostly stiff crystals without moments, the gap's dE/d ln V was on average 1.0 eV from the measured one and its dE/dP 7 meV per GPa, though a soft crystal's error per GPa can be many times that."}, "notes": ["The remaining notes are on the crystal's structure and ground state.", "The gap in r²SCAN is typically 20 to 30% too narrow, by our tests."], "values": {"gap_slope_with_pressure_meV_per_GPa": 31.3, "gap_slope_with_log_volume_eV": -3.15, "least_direct_gap_slope_with_log_volume_eV": -3.04, "hydrostatic_bulk_modulus_GPa": 101}, "structure": {"cell": {"a": 9.727, "c": 7.284}, "sites": [["Ba", "1a", 0, 0, 0], ["Ba", "2d", "1/3", "2/3", 0.0085], ["Ba", "6g", 0.0021, 0.3341, 0.6811], ["Mg", "1b", 0, 0, 0.5], ["Mg", "2d", "1/3", "2/3", 0.5178], ["Si", "6g", 0.0093, 0.3379, 0.2427], ["O", "6g", 0.0013, 0.8254, 0.6756], ["O", "6g", 0.0514, 0.3572, 0.0275], ["O", "6g", 0.1562, 0.6656, 0.701], ["O", "6g", 0.1558, 0.4903, 0.3513]], "relaxed_in": "r²SCAN", "starting_structure": "a calculated one from the Materials Project"}, "ground_state": {"method": "r²SCAN", "program": "dft", "energy_above_hull_meV_per_atom": 3, "band_gap_eV": 5.59, "magnetic_order": "none"}, "notes_on_the_results": {"notes": ["With 2% less and more volume (steps of 0.02 in ln V), and the shape and atoms relaxed, the pressure changes by +2.11 and −1.92 GPa, which is a bulk modulus of 101 GPa. Each 1% of volume changes a by 0.32% and c by 0.35%.", "The r²SCAN gap changes by +61 meV when squeezed and by −66 meV when stretched, so dE/d ln V is −3.15 eV and dE/dP is 31.3 meV per GPa.", "The least direct gap changes by +61 meV when squeezed and by −61 meV when stretched, so its dE/d ln V is −3.04 eV and its dE/dP is 30.2 meV per GPa."]}, "run_times": {"this_property": ["r²SCAN relaxation in a fixed cell, 5 runs (42 atoms, 80 k-points): from 18 s (2 steps) to 41 s (5 steps) on 16 vCPUs, summing to 2.7 min.", "r²SCAN single point with band energies, 3 runs (42 atoms, 18 k-points): from 16 s to 20 s (both of those: bands at 26 k-points) on 16 vCPUs (AMD EPYC), summing to 54 s.", "Together these used 58 vCPU-minutes."]}}